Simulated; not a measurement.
{"formula": "Mn4Pd5Zn", "space_group": "P4/mmm", "property": "relaxed structure and formation energy", "method": {"name": "r²SCAN", "program": "dft", "known_error": "On magnetic metals in our tests, it missed measured formation enthalpies by 0.08 eV per atom and volumes by 2% on average. Its competing phases and elements may have used any of our builds. Put on one zero, their energies agreed within 0.13 meV per atom in nine of ten, but about one magnetic run in fifty ended in another state."}, "notes": ["A learned potential took the relaxation's first steps, and DFT finished it. No distortion of lower symmetry was looked for, except any that an order of spins or orbitals brings, so the crystal may be unstable against one.", "The hull is built from a list of measured and predicted phases of these elements, in the same method. Most of those were relaxed by a learned potential and then loosely by DFT, which in a few left the potential's cell as it was.", "In our tests the cohesive energies of 22 transition metals missed by 0.4 eV per atom on average, and a compound carries its elements' errors in proportion.", "The states at the Fermi level are averaged over about 0.1 eV.", "A label such as Mn1 counts that element's sites, in the structure's order.", "The formation energy is relative to antiferromagnetic δ-Mn (lower in r²SCAN than its usual form), fcc Pd (ferromagnetic in r²SCAN, unlike the real metal; the moments lower that metal by about 10 meV per Pd atom) and hcp Zn.", "Our list of phases has no other structure of this formula, so none was compared.", "r²SCAN can give a metal moments that are too large, or that the real one lacks, and can choose the wrong order.", "r²SCAN's large moments on Mn made several metals' volumes over 5% too large in our tests."], "caution": "Some of these results are doubtful; see the notes after them.", "structure": {"cell": {"a": 2.858, "c": 17.805}, "sites": [["Mn", "2g", 0, 0, 0.1014], ["Mn", "2g", 0, 0, 0.3043], ["Pd", "1c", 0.5, 0.5, 0], ["Pd", "2h", 0.5, 0.5, 0.2025], ["Pd", "2h", 0.5, 0.5, 0.4051], ["Zn", "1b", 0, 0, 0.5]], "relaxed_in": "r²SCAN", "before_relaxation": {"source": "a calculated one from the Alexandria database", "space_group": "P4/mmm", "cell": {"a": 3.172, "c": 14.933}, "sites": [["Mn", "2g", 0, 0, 0.1009], ["Mn", "2g", 0, 0, 0.3028], ["Pd", "1c", 0.5, 0.5, 0], ["Pd", "2h", 0.5, 0.5, 0.2019], ["Pd", "2h", 0.5, 0.5, 0.4027], ["Zn", "1b", 0, 0, 0.5]]}}, "values": {"formation_energy_eV_per_atom": -0.555, "energy_above_hull_meV_per_atom": 0, "cohesive_energy_eV_per_atom": 4.04, "band_gap_eV": 0.0, "states_at_fermi_level_per_eV_per_atom": 0.14, "unenhanced_sommerfeld_coefficient_mJ_per_K2_per_mol_of_atoms": 0.33, "density_g_per_cm3": 9.33, "volume_Å3_per_atom": 14.55, "magnetic_order": "antiferromagnetic", "kind_of_order_is_decided_in_this_method": true, "net_moment_μB_per_formula_unit": 0.0, "dimensions_of_bonding": 3, "is_polar": false, "nearest_neighbours_Å": {"Pd–Zn": 2.63, "Mn–Pd": 2.7}, "neighbours": {"Mn1": "8 Pd at 2.71 Å and 4 Mn at 2.86 Å [cuboctahedron]", "Mn2": "8 Pd (4 at 2.70 and 4 at 2.72 Å) and 4 Mn at 2.86 Å [cuboctahedron]", "Pd1": "8 Mn at 2.71 Å and 4 Pd at 2.86 Å [cuboctahedron]", "Pd2": "8 Mn (4 at 2.71 and 4 at 2.72 Å) and 4 Pd at 2.86 Å [cuboctahedron]", "Pd3": "4 Zn at 2.63 Å, 4 Mn at 2.70 Å and 4 Pd at 2.86 Å [cuboctahedron]", "Zn": "8 Pd at 2.63 Å and 4 Zn at 2.86 Å [cuboctahedron]"}, "shortest_distances_of_other_pairs_Å": {"Mn–Zn": 3.48}, "lowest_mixture_of_other_formulas": [{"formula": "MnPd", "space_group": "P4/mmm", "share_of_atoms": 0.8, "formation_energy_eV_per_atom": -0.544, "structure_is_from": "the Materials Project"}, {"formula": "PdZn", "space_group": "P4/mmm", "share_of_atoms": 0.2, "formation_energy_eV_per_atom": -0.596, "structure_is_from": "the Materials Project"}], "energy_above_that_mixture_meV_per_atom": 0}, "notes_on_the_results": {"notes": ["The crystal's relaxation moved far from the starting structure.", "Its electrons could fill whole bands, but these overlap the next by at least 1.45 eV."]}, "run_times": {"relaxation_and_ground_state": ["The learned potential PET-OMat, first guess at the structure, which DFT may not use (10 atoms): 8 s on 4 vCPUs (AMD EPYC).", "r²SCAN single point, 23 runs (spin-polarised): from 6 s (10 atoms, 64 k-points) to 29 s (10 atoms, 576 k-points) on 4 vCPUs (AMD EPYC), summing to 5.2 min.", "r²SCAN single point, 29 runs (spin-polarised): from 10 s (20 atoms, 196 k-points, light settings) to 1.7 min (40 atoms, 128 k-points, light settings) on 16 vCPUs, summing to 13 min.", "r²SCAN relaxation, 9 runs (spin-polarised): from 14 s (10 atoms, 576 k-points, 5 steps) to 68 s (20 atoms, 128 k-points, 4 steps) on 16 vCPUs, summing to 5.3 min.", "r²SCAN single point with band energies (20 atoms, 288 k-points, bands at 103 k-points, spin-polarised): 60 s on 16 vCPUs (Intel Xeon).", "Together these used 5.6 vCPU-hours."]}}